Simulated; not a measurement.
{"formula": "Sr2FeH6", "space_group": "Fm-3m", "property": "orbital make-up of the electronic states", "method": {"name": "r²SCAN, with Löwdin's projections of the states", "program": "our DFT code", "known_error": "In our tests on 61 crystals, our DFT code and VASP agreed within 0.05 eV on a centre and 1 point on a share nine times in ten, but another choice of orbitals often changes a share by 10 to 60% of itself, and typically moves a centre by 0.1 eV, or by 0.3 for an early metal's d and 0.7 for a metal's p."}, "notes": ["Our DFT code projects the states on free atoms' orbitals, made orthogonal by Löwdin's method, and our own script averages over energy, so counts and shares are approximate.", "A shell's centre is the mean energy of the middle 80% of its filled states, over all its element's atoms, and its marks are the means around their 10% and 90% points. Its count includes its share of the bonds, so a formally empty shell has one too.", "Energies are from the valence-band top, and states are counted down to −12 eV. A shell may have gaps between its marks, so its centre is a mean and needn't be a level. Weight in a distant band can pull a mark far out, and the centre too.", "The shares of the highest filled and the lowest empty state are means over any states that are degenerate with them. Those within 0.3 eV can differ, since a flatter band nearby can outweigh that state.", "The rest of the states lies in shells that aren't named, such as most elements' outer s, or in no orbital, as between the atoms. Most metals' empty p shells aren't projected on, so their neighbours' counts and shares take in part of that weight.", "The empty d shell of Sr is projected on for the shares, and not for the counts.", "The d shell of Sr is wide enough to take in part of the neighbours' states, so its weight in the filled states can be too high.", "The remaining notes are on the crystal's structure and ground state.", "The gap in r²SCAN is typically 20 to 30% too narrow, by our tests."], "values": {"filled_shells": {"Fe 3d": {"electrons_per_atom": 7.2, "centre_eV": -0.58, "lower_mark_eV": -3.3, "upper_mark_eV": 0.0}, "H 1s": {"electrons_per_atom": 1.4, "centre_eV": -3.38, "lower_mark_eV": -5.4, "upper_mark_eV": -2.6}}, "shares_within_0.3_eV_of_the_valence_band_top_percent": {"Fe 3d": 91, "Sr 4d": 5, "H 1s": 1, "the rest": 3}, "shares_within_0.3_eV_of_the_conduction_band_bottom_percent": {"Fe 3d": 54, "Sr 4d": 38, "H 1s": 5, "the rest": 3}, "shares_of_the_highest_filled_state_percent": {"Fe 3d": 96, "Sr 4d": 1, "the rest": 3}, "shares_of_the_lowest_empty_state_percent": {"Fe 3d": 59, "Sr 4d": 29, "H 1s": 7, "the rest": 4}}, "structure": {"cell": {"a": 7.403}, "sites": [["Sr", "8c", 0.25, 0.25, 0.25], ["Fe", "4a", 0, 0, 0], ["H", "24e", 0.218, 0, 0]], "relaxed_in": "r²SCAN", "starting_structure": "a calculated one from the Materials Project"}, "ground_state": {"method": "r²SCAN", "program": "our DFT code", "energy_above_hull_meV_per_atom": 0, "magnetic_order": "none"}, "run_times": {"this_property": ["Our DFT code, r²SCAN single point with density of states, 2 runs (9 atoms, 6×6×6 k-mesh, 13×13×13 k-mesh for the density of states): 9 to 10 s each on 4 vCPUs (AMD EPYC).", "Of these, the runs added for the analysis of the shells (methods run: r²SCAN) used 36 vCPU-seconds.", "Of these, the runs added for the analysis of the band edges (methods run: r²SCAN) used 40 vCPU-seconds.", "A calculation may also rest on runs that weren't added for it."]}}